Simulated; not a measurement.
{"formula": "LiCdAs", "space_group": "F-43m", "property": "band gap", "method": {"name": "HSE06, without phonons or spin–orbit coupling, but for the values that name the coupling", "program": "dft"}, "notes": ["In our tests on 16 gaps under 4 eV, HSE06 with the coupling was 0.2 eV narrower than measured on average, and it can be 1 eV narrower in an ionic crystal."], "caution": "The crystal's structure or ground state is in some doubt; see the notes after the results.", "structure": {"cell": {"a": 6.278}, "sites": [["Li", "4a", 0, 0, 0], ["Cd", "4b", 0.5, 0.5, 0.5], ["As", "4c", 0.25, 0.25, 0.25]], "relaxed_in": "r²SCAN", "starting_structure": "a calculated one from the Materials Project"}, "values": {"band_gap_eV": 0.69, "gap_type": "direct", "valence_top_at": "Γ", "conduction_bottom_at": "Γ", "least_direct_gap_eV": 0.69, "band_gap_with_spin_orbit_eV": 0.6}, "ground_state": {"method": "r²SCAN", "program": "dft", "energy_above_hull_meV_per_atom": 0, "band_gap_eV": 0.44, "magnetic_order": "none"}, "notes_on_the_results": {"notes": ["The gap with spin–orbit coupling is HSE06's, less the 0.09 eV that the coupling takes from the gap in r²SCAN on this structure.", "The remaining notes are on the crystal's structure and ground state.", "Learned potentials relaxed some other structures of this formula and put them higher, and DFT didn't calculate them, so one may still be lower."], "on_the_method": {"known_error": "In our tests on 27 semiconductors to which it gave under 1 eV, HSE06 missed the measured gap by 0.2 eV on average."}}, "run_times": {"this_property": ["HSE06 single point (3 atoms, 6×6×6 k-mesh): 8 s on 16 vCPUs (AMD EPYC).", "r²SCAN+SOC single point with band energies (3 atoms, 6×6×6 k-mesh, with a search for the band edges over many further k-points): 9 s on 4 vCPUs (AMD EPYC).", "Together these used 2.7 vCPU-minutes.", "Of these, the runs added for a study of the band edges with spin–orbit coupling (methods run: r²SCAN+SOC) used 36 vCPU-seconds.", "A calculation may also rest on runs that weren't added for it."]}}